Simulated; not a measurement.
{"formula": "SrGa2S4", "space_group": "I422", "property": "lattice thermal conductivity", "of": {"temperature_K": 300}, "method": {"name": "the phonons' Boltzmann equation with three-phonon, four-phonon and isotope scattering, and wave-like tunnelling between branches, on forces from r²SCAN", "program": "The DFT code, phono3py 4.13 and FourPhonon 1.3, with our own scripts for the force constants", "known_error": "In our test of r²SCAN near 300 K on 44 crystals that are bonded in three dimensions, it lay typically 13% above single crystals' measured values and 50% above polycrystals', and one in ten was off by a factor of 2."}, "notes": ["The crystal is taken as perfectly ordered, and any mixing of its elements on one kind of site, as in a solid solution, would usually lower the conductivity, and greatly if their masses differ widely.", "The conductivity is a mean over directions, for the perfect lattice as it is at 0 K, whether or not that survives to this temperature.", "The force constants were fitted to the forces in 148 randomly displaced supercells, with Born charges found by perturbation theory with r²SCAN.", "The strongest bonds set the cubic forces' share, which says little of a loosely held atom.", "The carriers' medians are weighted by the heat that each mode carries, and that of the free path needn't be the product of the other two. These medians follow whichever modes still carry the heat, so more scattering can raise them.", "The carriers' speed along a direction is only its part that way, and the figures that name no direction are of the mean.", "Branches are counted from the lowest at each wavevector.", "The phonons' mesh has 1,782 wavevectors, and a listed mode's share of the heat is that of all its equivalent wavevectors together. The modes nearest Γ also stand for the longer waves that the mesh misses, so their shares, and those of the lowest frequencies, depend on the mesh.", "Tunnelling between branches is in the conductivity, and is left out of the shares of the heat and of the medians.", "Wavevectors q are in the reciprocal axes of the conventional cell.", "The remaining notes are on the crystal's structure and ground state.", "The gap in r²SCAN is typically 20 to 30% too narrow, by our tests."], "caution": "The crystal's structure or ground state is in some doubt; see the notes after the results.", "values": {"conductivity_W_per_m_K": 3.6, "conductivity_by_axis_W_per_m_K": {"a": 1.9, "b": 1.9, "c": 7.1}, "isotopically_pure_conductivity_W_per_m_K": 3.6, "conductivity_in_100_nm_grains_W_per_m_K": 2.7, "conductivity_by_axis_within_one_100_nm_grain_W_per_m_K": {"a": 1.4, "b": 1.4, "c": 5.4}, "frequency_below_which_heat_is_carried_in_100_nm_grains_cm-1": {"50%": 83, "90%": 163}, "percent_of_heat_by_the_lowest_three_branches_in_100_nm_grains": 43, "lattice_thermal_diffusivity_mm2_per_s": 2.3, "isochoric_heat_capacity_MJ_per_m3_K": 1.58, "heat_carriers": {"median_free_path_nm": 23, "median_speed_km_per_s": 2.7, "median_lifetime_ps": 7.5, "percent_of_heat_capacity_that_carries_half_the_heat": 1.9}, "heat_carriers_along_the_best_direction": {"median_speed_km_per_s": 3.2, "median_lifetime_ps": 7.0, "percent_of_heat_capacity_that_carries_half_the_heat": 1.5}, "heat_carriers_along_the_worst_direction": {"median_speed_km_per_s": 1.6, "median_lifetime_ps": 9.5, "percent_of_heat_capacity_that_carries_half_the_heat": 0.57}, "frequency_below_which_heat_is_carried_cm-1": {"50%": 76, "90%": 149}, "percent_of_heat_by_frequency_cm-1": {"0 to 20": 6, "20 to 40": 22, "40 to 60": 15, "60 to 80": 11, "80 to 100": 13, "100 to 120": 4, "120 to 140": 13, "140 to 160": 7, "160 to 180": 2, "180 to 200": 2, "over 200": 4}, "percent_of_heat_by_branch": {"1": 14, "2": 18, "3": 19, "4": 8, "5": 8, "6": 1, "7 to 21": 32}, "modes_that_carry_the_most_heat": [{"branch": 3, "at": "q = (0, 0, 1/11)", "equivalent_wavevectors": 2, "frequency_cm-1": 29, "speed_km_per_s": 5.6, "lifetime_ps": 88, "percent_of_heat": 4.1}, {"branch": 3, "at": "q = (1/9, 0, 1/11)", "equivalent_wavevectors": 8, "frequency_cm-1": 34, "speed_km_per_s": 5.0, "lifetime_ps": 20, "percent_of_heat": 2.5}, {"branch": 2, "at": "q = (1/9, 0, 1/11)", "equivalent_wavevectors": 8, "frequency_cm-1": 21, "speed_km_per_s": 2.9, "lifetime_ps": 37, "percent_of_heat": 1.5}, {"branch": 2, "at": "q = (1/9, 0, 0)", "equivalent_wavevectors": 4, "frequency_cm-1": 13, "speed_km_per_s": 2.5, "lifetime_ps": 81, "percent_of_heat": 1.5}, {"branch": 2, "at": "q = (1/9, 1/9, 1/11)", "equivalent_wavevectors": 8, "frequency_cm-1": 26, "speed_km_per_s": 2.8, "lifetime_ps": 42, "percent_of_heat": 1.5}, {"branch": 1, "at": "q = (1/9, 0, 0)", "equivalent_wavevectors": 4, "frequency_cm-1": 12, "speed_km_per_s": 2.4, "lifetime_ps": 86, "percent_of_heat": 1.4}, {"branch": 3, "at": "q = (1/9, 0, 0)", "equivalent_wavevectors": 4, "frequency_cm-1": 20, "speed_km_per_s": 4.0, "lifetime_ps": 28, "percent_of_heat": 1.4}, {"branch": 3, "at": "q = (1/9, 1/9, 1/11)", "equivalent_wavevectors": 8, "frequency_cm-1": 38, "speed_km_per_s": 4.5, "lifetime_ps": 15, "percent_of_heat": 1.3}], "heat_capacity_weighted_anharmonic_linewidth_percent_of_frequency": 2.5, "cubic_forces_at_classical_thermal_displacements_percent_of_harmonic": 18, "four_phonon_percent_of_heat_carrying_phonons_scattering": 10, "tunnelling_percent_of_conductivity": 4}, "structure": {"cell": {"a": 7.462, "c": 5.98}, "sites": [["Sr", "2a", 0, 0, 0], ["Ga", "4c", 0, 0.5, 0], ["S", "8j", 0.1642, 0.6642, 0.25]], "relaxed_in": "r²SCAN", "starting_structure": "a calculated one from the Alexandria database"}, "ground_state": {"method": "r²SCAN", "program": "dft", "energy_above_hull_meV_per_atom": 33, "magnetic_order": "none"}, "notes_on_the_results": {"notes": ["The conductivity would be 11% higher without four-phonon scattering, and 1% lower in the relaxation-time approximation.", "Our own correction for the longest sound waves, which phono3py's mesh samples poorly, gives 7% of the conductivity.", "The grains' walls are taken to scatter every phonon. The conductivity in grains includes 0.14 W/(m K) of tunnelling, which was calculated again with the walls' scattering added to the modes' widths. The values by axis within one grain include tunnelling.", "Tunnelling isn't calculated again for the mean values without four-phonon scattering and with one isotope of each element, but is held at 0.14 W/(m K).", "By the fitted force constants, the lowest optical mode at Γ is 61 cm⁻¹, moving the atoms mostly along c, with 68% of its kinetic energy on Sr, 18% on S and 13% on Ga; and the lowest mode of the waves that double the cell, at q = (1/2, 1/2, 0), is 58 cm⁻¹, moving the atoms mostly along c, with 55% of its kinetic energy on Ga and 45% on S. A mode can be low because its atoms are heavy, so these shares needn't show which atom is held most loosely.", "A separate calculation of its harmonic spectrum, by frozen waves, found no imaginary mode at its own wavevectors.", "The remaining notes are on the crystal's structure and ground state.", "The crystal lies 33 meV per atom above another structure of this formula, one from the Materials Project in space group Fddd."]}, "run_times": {"this_property": ["Drawing of randomly displaced supercells: 1 s on 4 vCPUs (Intel Xeon).", "r²SCAN single point, 136 runs: from 9 s (21 atoms, 12 k-points) to 46 s (35 atoms, 9 k-points) on 4 vCPUs (Intel Xeon), summing to 57 min.", "r²SCAN single point, 16 runs: from 5 s (35 atoms, 12 k-points) to 25 s (35 atoms, 3×3×3 k-mesh) on 16 vCPUs, summing to 3.3 min.", "r²SCAN DFPT permittivity and Born charges with their ground state (7 atoms, 4×4×4 k-mesh, further k-points of its own for the field's response): 20 s on 4 vCPUs (Intel Xeon).", "phono3py and FourPhonon, phonon Boltzmann transport with three-phonon scattering and randomly sampled four-phonon processes, after a fit of force constants to given forces (7 atoms, 1,782 three-phonon q-points): 2.3 min on 16 vCPUs (Intel Xeon).", "Together these used 5.3 vCPU-hours."]}}